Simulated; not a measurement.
{"step": "CH3C(CH2)C(CH2)(CH3)O* → dmbd* + O*", "abbreviations": {"dmbd": "2,3-dimethylbutadiene, C6H10"}, "face": "Ru(0001)", "about": "Part of a network of reactions for the thermal atomic layer deposition of Ru on itself. The slab was cut from the crystal at rev-vdW-DF2's lattice (a = 2.711, c = 4.276 Å), and is 6.4 Å thick, with its lowest 50% of atoms held. In rev-vdW-DF2's tests of this slab with Cl, CO and an adatom, a finer k-mesh than the energies' moved an energy of adsorption by up to 0.01 eV (0.5%), a wider cell (where the site was the same) by 0.01 eV (0.6%), and more held layers by 0.07 eV (3.3%), where the percentages are of those energies' mean size.", "method": "Plane-wave PAW DFT in our DFT code. rev-vdW-DF2 made the structures and vibrations, from starts that learned potentials proposed, and r²SCAN+rVV10, optB88-vdW and RPBE are single points on those structures. optB88-vdW is close kin to rev-vdW-DF2, so their agreement shows little, and RPBE has no dispersion, so it binds large fragments too weakly. A star marks what is adsorbed. Each fragment is alone in its cell on a clean face, where a film that grows is crowded and rough. Energies are electronic, with no zero-point energy unless they say so. The slab is Ru64, with its lowest 32 atoms held, in a cell of 1.02 nm² by 25 Å, with a dipole correction. Its k-mesh is 2×2 shifted for structures and 3×3 shifted for energies, which are extrapolated from a Gaussian smearing of 0.2 eV. Each energy had a search for lower electronic states. rev-vdW-DF2's also tested for a magnet, and the other methods have spin only where it found one. Wavenumbers are with the slab held still, so by the reduced mass the stretch of a bond to one of its atoms is too low, by up to about half where that atom is much the lighter. Reactants and products are each at their lowest found, and apart, from runs that aren't among those timed here. Atoms count as bonded within 1.22 times the sum of their covalent radii plus 0.1 Å, and hollows of different stacking aren't told apart.", "search": "The learned potential PET-MAD began 18 scans and 40 guesses with the bonds half made, and refined the lowest, which it also tried at 24 other places. Another learned potential climbed from 32 copies of the lowest tops. DFT tried 4 of the lowest paths, and a lower one may exist. Moves between sites and conformers are taken to be faster than the step. One calculator jumped between all these structures, which is the likely cause of any warning on its trajectory's energy.", "known_errors": ["Against 15 barriers of small molecules on Ru, Rh, Ir and NiAl, derived from measurements (three are those of functionals that match molecular beams, one of them RPBE), the mean absolute error was 0.41 eV (46% of the mean size) in rev-vdW-DF2, 0.50 (55%) in r²SCAN+rVV10, 0.35 (39%) in optB88-vdW and 0.16 (18%) in RPBE. On average rev-vdW-DF2 put the 7 from the gas 0.56 eV (77%) too low, the 5 splittings on the surface 0.29 eV (31%) too low and the 3 recombinations 0.28 eV (22%) too high. In rev-vdW-DF2, 29 differences between them of over 0.2 eV (0.87 on average) were 58% off, and 86% had the right sign. So rev-vdW-DF2 missed our pass mark (0.2 eV and 25%, with differences under 50% off and 85% right in sign). RPBE met it. Trends between faces are barely tested. No measured case had a halogen, a precursor or a large ligand, or was on Mo or a silicide.", "A random 162 steps were searched again on PET-MAD alone, about three times as hard and from another seed. In rev-vdW-DF2 its top was over 0.1 eV lower (about 14% of a typical barrier) in 24, and that much higher in 11. Only 10 of the lower ones were converged saddles that lead to the products, and those were at most 0.5 eV lower.", "As a test of the program alone, VASP made r²SCAN+rVV10 single points on the same structures for 1099 steps of smaller fragments without spin. Its barriers differed from our DFT code's by a mean 0.004 eV (0.6% of their mean size), and by at most 0.03."], "outcome": "The top is a saddle that was converged on DFT's forces, with a negative curvature along its mode. DFT relaxations from its two sides gave the structures before and after it. Those could stop at 0.05 eV/Å, so either may be a shelf and no true minimum.", "top_above_the_reactants_eV": {"rev-vdW-DF2": 0.4, "r²SCAN+rVV10": 0.41, "optB88-vdW": 0.37, "RPBE": 0.49, "range": "0.12 eV, 29% of their mean size (0.04 eV without RPBE)"}, "reaction_energy_eV": {"rev-vdW-DF2": -1.33, "r²SCAN+rVV10": -1.46, "optB88-vdW": -1.21, "RPBE": -1.16, "range": "0.30 eV, 23% of their mean size (0.25 eV without RPBE)", "signs": "agree"}, "rates": {"about": "By transition-state theory, at kT/h over the highest in free energy of the top and the two sides, with no tunnelling, diffusion or count of equivalent paths. Where two fragments meet, a constant is per site, and is to be multiplied by both coverages. The adsorbate's atoms vibrate harmonically on a rigid slab, with imaginary modes and those under 50 cm⁻¹ raised to that, which understates the entropy of what is loosely bound.", "°C": [200, 300, 400], "forward": {"rev-vdW-DF2_zero_point_change_to_the_top_eV": -0.02, "rev-vdW-DF2_prefactor_over_the_top_at_300_°C_per_s": "9.2e+12", "log10_rate_constant_per_s": {"rev-vdW-DF2": [8.8, 9.6, 10.1], "r²SCAN+rVV10": [8.8, 9.5, 10.1], "optB88-vdW": [9.1, 9.8, 10.3], "RPBE": [7.9, 8.8, 9.5], "range": [1.2, 1.0, 0.8], "range_without_RPBE": [0.3, 0.3, 0.2]}}, "backward": {"rev-vdW-DF2_zero_point_change_to_the_top_eV": 0.05, "rev-vdW-DF2_prefactor_over_the_top_at_300_°C_per_s": "8.8e+12", "log10_rate_constant_per_s": {"rev-vdW-DF2": [-6.0, -2.7, -0.3], "r²SCAN+rVV10": [-7.5, -3.9, -1.3], "optB88-vdW": [-4.5, -1.5, 0.7], "RPBE": [-5.2, -2.0, 0.3], "range": [3.0, 2.4, 2.0], "range_without_RPBE": [3.0, 2.4, 2.0]}}}, "in_rev-vdW-DF2": {"apart": {"CH3C(CH2)C(CH2)(CH3)O*": "C to 2 Ru; C to 1 Ru (×2); O to 1 Ru", "dmbd*": "C to 2 Ru; H to 1 Ru (×2); C to 1 Ru (×2); C to 3 Ru", "O*": "O to 3 Ru"}, "along_the_path": {"before": {"eV_against_the_top_on_the_structures_mesh": -0.15, "parting_C9–O17_Å": 1.5, "bonded": "C to 1 Ru (×2); C to 2 Ru; O to 2 Ru"}, "top": {"eV_against_the_top_on_the_structures_mesh": 0.0, "parting_C9–O17_Å": 1.8, "bonded": "C to 1 Ru (×3); O to 3 Ru"}, "after": {"eV_against_the_top_on_the_structures_mesh": -1.21, "parting_C9–O17_Å": 2.86, "bonded": "C to 3 Ru; C to 1 Ru; C to 2 Ru; H to 1 Ru; O to 3 Ru"}}, "at_the_top": {"bonds_to_the_slab_Å": {"C1–Ru(s)": [2.2], "C4–Ru(s)": [2.23], "C10–Ru(s)": [2.15], "O17–Ru(s)": [2.07, 2.07, 2.27]}, "own_bonds_Å": {"C1–C4": 1.45, "C4–C5": 1.52, "C4–C9": 1.49, "C9–C10": 1.5, "C9–C13": 1.5}, "bader_charge_e": -0.94, "bader_charges_e": {"C1": -0.17, "C4": -0.08, "C5": 0.01, "C9": 0.18, "C10": -0.21, "C13": 0.04, "O17": -0.86}, "work_function_eV": {"clean": 5.3, "with_it": 4.13}, "d_band_centre_of_the_bonded_atoms_when_clean_eV": -1.46, "largest_move_of_a_slab_atom_Å": 0.17, "wavenumbers_cm-1": "395i 84 103 110 193 210 229 294 298 311 354 357 419 428 461 490 500 560 657 698 720 885 904 938 969 976 999 1008 1057 1137 1147 1247 1286 1344 1349 1362 1406 1415 1422 1430 1440 2636 2865 2917 2931 2967 2972 2998 3005 3037 3043", "structure_Å": "C1 0.00 0.00 2.18; H2 -1.03 -0.22 2.50; H3 0.30 1.02 2.44; C4 0.92 -1.10 2.31; C5 0.35 -2.37 2.91; H6 -0.66 -2.58 2.50; H7 0.23 -2.26 4.01; H8 0.97 -3.26 2.72; C9 2.38 -0.88 2.54; C10 2.96 0.38 1.97; H11 2.24 1.25 2.06; H12 3.88 0.70 2.48; C13 2.98 -1.34 3.84; H14 2.71 -2.38 4.07; H15 4.07 -1.26 3.81; H16 2.60 -0.69 4.66; O17 3.13 -2.09 1.45; Ru(s) 0.56 -0.66 0.16; Ru(s) 3.32 -0.56 0.07; Ru(s) 1.96 -2.99 0.00; Ru(s) 4.66 -2.98 0.04"}}, "run_times": ["a search for a fragment's poses with the learned potential PET-MAD (81 atoms): 189 s on 16 vCPUs (AMD EPYC).", "a search for a step's saddles with the learned potential PET-MAD (81 atoms): 860 s on 16 vCPUs (AMD EPYC).", "rev-vdW-DF2 search for a saddle and its ends in our DFT code, with the learned potential PET-MAD choosing the steps, 2 runs (81 atoms): 253 to 571 s each on 16 vCPUs (AMD EPYC).", "rev-vdW-DF2 relaxation of a slab in our DFT code (64 atoms): 29 s on 16 vCPUs (AMD EPYC).", "rev-vdW-DF2 single point on a slab in our DFT code, with a search for lower electronic states, 3 runs (64 to 81 atoms): 18 to 319 s each on 16 vCPUs (AMD EPYC).", "r²SCAN+rVV10 single point on a slab in our DFT code, with a search for lower electronic states, 2 runs (64 to 81 atoms): 115 to 128 s each on 16 vCPUs (AMD EPYC).", "optB88-vdW single point on a slab in our DFT code, with a search for lower electronic states, 2 runs (64 to 81 atoms): 35 to 50 s each on 16 vCPUs (AMD EPYC).", "RPBE single point on a slab in our DFT code, with a search for lower electronic states, 2 runs (64 to 81 atoms): 31 to 57 s each on 16 vCPUs (AMD EPYC).", "searches for saddles and their ends with a learned potential, and not DFT (81 atoms): 14 s on one shared H100.", "rev-vdW-DF2 force constants of an adsorbate by finite differences in our DFT code, 3 runs (81 atoms): 397 to 513 s each on 16 vCPUs (AMD EPYC)."]}